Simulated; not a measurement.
{"formula": "Ba2FeScO5", "space_group": "P2_1/m", "property": "effective masses", "method": {"name": "r²SCAN+U without spin–orbit coupling or phonons, as the bare bands' conductivity masses, averaged over each edge's carriers at 300 K", "program": "The DFT code and BoltzTraP2 26.3.1"}, "notes": ["A carrier's mass is the harmonic mean over directions.", "The distance to the next band is the least at one k-point, among the states within 0.1 eV of the edge.", "The masses are averaged over magnetic domains.", "The moments are held in their order, which a real crystal may have lost at 300 K. Another order, even of nearly the same energy, can halve or double a heavy mass.", "These masses can depend strongly on the U, and with the same U two codes differed by a quarter in one of our tests. Real carriers in such a crystal may hop as small polarons, which are left out.", "The remaining notes are on the crystal's structure and ground state.", "In our tests on oxides, the gap in r²SCAN with a U missed measured ones by 0.5 eV on average, and was about as often too wide as too narrow.", "r²SCAN+U can choose the wrong magnetic order, or give one to a crystal that really has none."], "caution": "Some of these results are doubtful; see the notes after them.", "values": {"electron_mass_mₑ": 12, "electron_masses_by_direction_mₑ": {"at 2° from c": 7.3, "at 2° from the normal to the bc plane": 15, "along b": 25}, "electron_density_of_states_mass_mₑ": 6.9, "effective_density_of_conduction_states_at_300_K_per_cm3": 4.5e+20, "distance_to_the_next_conduction_band_of_its_spin_eV": 0.0, "hole_mass_mₑ": 3.6, "hole_masses_by_direction_mₑ": {"at 2° from a": 2.6, "along b": 3.8, "at 2° from the normal to the ab plane": 5.4}, "hole_density_of_states_mass_mₑ": 3.7, "effective_density_of_valence_states_at_300_K_per_cm3": 1.8e+20, "distance_to_the_next_valence_band_of_its_spin_eV": 0.05}, "structure": {"cell": {"a": 7.171, "b": 5.888, "c": 7.311, "beta": 115.43}, "sites": [["Ba", "2e", 0.1383, 0.25, 0.3659], ["Ba", "2e", 0.6263, 0.25, 0.8837], ["Fe", "2e", 0.6673, 0.25, 0.3403], ["Sc", "2e", 0.1079, 0.25, 0.8786], ["O", "2a", 0, 0, 0], ["O", "2e", 0.384, 0.25, 0.1695], ["O", "2e", 0.791, 0.25, 0.6225], ["O", "4f", 0.2297, 0.004, 0.7445]], "relaxed_in": "r²SCAN+U (U = 2.5 eV on Fe)", "starting_structure": "a guess, made by putting other elements into another crystal's structure, and relaxing or resizing it with learned potentials"}, "ground_state": {"method": "r²SCAN+U", "program": "dft", "energy_above_hull_meV_per_atom": 0, "magnetic_order": "antiferromagnetic"}, "notes_on_the_results": {"notes": ["HSE06 puts a band edge in another valley, so the masses may differ from these.", "The magnetic cell is twice as large as the crystal's primitive cell. That folds the bands, so the next band can be the same one, brought from another wavevector."], "on_the_method": {"known_error": "We have no test on magnets or on bands as narrow as its electrons' and holes', whose masses depend strongly on the functional and the U, and whose real carriers often hop as small polarons."}}, "run_times": {"this_property": ["r²SCAN+U single point with band energies, 7 runs (36 atoms, 90 k-points, spin-polarised): from 1.7 min (bands at 50 k-points) to 5.1 min (bands at 273 k-points) on 16 vCPUs (AMD EPYC), summing to 21 min.", "BoltzTraP2, band interpolation and Boltzmann transport (36 atoms, 28 bands, 583 irreducible k-points): 8 s on 4 vCPUs (AMD EPYC).", "Together these used 5.7 vCPU-hours."]}}